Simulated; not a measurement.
{"formula": "Cs8OI3Br3", "space_group": "R-3m", "property": "Bader charges", "method": {"name": "r²SCAN+rVV10, with Bader's analysis of the density", "program": "our DFT code", "known_error": "In our tests on over 100 crystals, our DFT code's and VASP's mean charges of an element differed by 0.01 e in the median, and by about 0.3 e at most, in perchlorates, where our DFT code's match a calculation with all the electrons."}, "notes": ["A Bader charge is not an oxidation state: in a salt it's usually smaller, and in an alloy it also counts how the atoms share the space.", "Our own script averages the atoms' charges, and gives any maximum of the density on a bond between two like atoms of a non-metal or metalloid to those atoms.", "The values leave out spin–orbit coupling.", "The remaining notes are on the crystal's structure and ground state.", "The gap in r²SCAN+rVV10 is typically 20 to 30% too narrow, by our tests."], "structure": {"cell": {"a": 10.207, "c": 26.156}, "sites": [["Cs", "6c", 0, 0, 0.2563], ["Cs", "18h", 0.1361, 0.8639, 0.0633], ["O", "3a", 0, 0, 0], ["I", "9d", 0.5, 0, 0.5], ["Br", "9e", 0.5, 0, 0]], "relaxed_in": "r²SCAN+rVV10", "starting_structure": "a calculated one from the Alexandria database"}, "values": {"mean_charges_e": {"Cs": 0.8, "O": -1.48, "I": -0.81, "Br": -0.84}, "mean_basin_volumes_Å3": {"Cs": 40.4, "O": 20.9, "I": 61.5, "Br": 48.1}}, "ground_state": {"method": "r²SCAN+rVV10", "program": "our DFT code", "energy_above_hull_meV_per_atom": 72, "magnetic_order": "none"}, "notes_on_the_results": {"notes": ["The basins leave out 14% of the cell, where the density is under 0.001 electrons per bohr³."]}, "run_times": {"this_property": ["Our DFT code, r²SCAN+rVV10 single point with Bader charges (15 atoms, 4×4×4 k-mesh): 24 s on 16 vCPUs (Intel Xeon)."]}}